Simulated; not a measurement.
{"formula": "MgV2O5", "space_group": "Cmcm", "property": "electronic permittivity and Born charges", "method": {"name": "HSE06 perturbation theory, with the ions held, on the structure from r²SCAN+U (U = 1 eV on V), in its magnetic order and averaged over that order's domains", "program": "dft", "known_error": "In our tests of HSE06 on 15 magnetic insulators, beside four in which it gave no value or didn't finish, the electronic permittivity was typically 6% from the measured one, and no crystal's mean error was much over 10%, except in two compounds of Eu, whose values were 20 and 51% too high."}, "notes": ["The indices and the reflectance, at normal incidence, hold well below the gap and above the vibrations, and the polarisability is by Clausius and Mossotti's relation. A single permittivity is a mean over directions, and the single index and the reflectance follow from the mean electronic permittivity. The principal indices are listed lowest first, and the birefringence is their spread.", "Tensors have x along a and y in the plane of a and b, and a Born tensor is that of the atom at its site's listed position, with a row for each direction of the field. An element's sites are numbered in the structure's order.", "The structure's stability wasn't tested in HSE06.", "The remaining notes are on the crystal's structure and ground state.", "r²SCAN+U can choose the wrong magnetic order, or give one to a crystal that really has none.", "A U can give moments to a compound with one d electron that really has none, as it does the metal SrVO₃, and VO₂, whose ions really pair."], "values": {"electronic_permittivity": 3.4, "refractive_index": 1.84, "principal_refractive_indices": [1.808, 1.856, 1.87], "birefringence": 0.062, "reflectance_below_the_gap": 0.088, "electronic_polarisability_Å3_per_formula_unit": 10.7, "electronic_permittivity_tensor": [[3.44, 0, 0], [0, 3.27, 0], [0, 0, 3.5]], "born_charges_e": [{"site": "Mg", "mean": 2.36, "tensor": [[1.84, 0, 0], [0, 2.84, 0], [0, 0, 2.41]]}, {"site": "V", "mean": 3.42, "tensor": [[3.73, 0, 0], [0, 2.95, -0.06], [0, -0.25, 3.57]]}, {"site": "O1", "mean": -2.08, "tensor": [[-1.42, 0, 0], [0, -1.61, 0], [0, 0, -3.21]]}, {"site": "O2", "mean": -1.47, "tensor": [[-0.71, 0, 0], [0, -2.63, 0.4], [0, 0.67, -1.06]]}, {"site": "O3", "mean": -2.09, "tensor": [[-3.22, 0, 0], [0, -0.94, -0.16], [0, -0.22, -2.11]]}]}, "structure": {"cell": {"a": 3.672, "b": 9.989, "c": 11.024}, "sites": [["Mg", "4c", 0, 0.1111, 0.25], ["V", "8f", 0, 0.1999, 0.5972], ["O", "4c", 0, 0.6981, 0.25], ["O", "8f", 0, 0.041, 0.6274], ["O", "8f", 0, 0.2361, 0.0779]], "relaxed_in": "r²SCAN+U (U = 1 eV on V)", "starting_structure": "a calculated one from the Materials Project"}, "ground_state": {"method": "r²SCAN+U", "program": "dft", "energy_above_hull_meV_per_atom": 20, "magnetic_order": "antiferromagnetic"}, "run_times": {"this_property": ["HSE06 single point (32 atoms, 12 k-points, spin-polarised): 6.9 min on 16 vCPUs (AMD EPYC).", "HSE06 DFPT permittivity and Born charges with their ground state (32 atoms, 12 k-points, spin-polarised): 31 min on 16 vCPUs (AMD EPYC).", "Together these used 10 vCPU-hours."]}}